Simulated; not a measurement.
{"formula": "YRhGe3", "space_group": "Pmn2_1", "property": "electric field gradients and quadrupole couplings", "method": {"name": "r²SCAN", "program": "dft", "known_error": "In our tests on 74 crystals, 83 quadrupole couplings of various elements lay typically 10% from the measured ones, and within 25% four times in five, though small ones can be far off."}, "notes": ["The gradients are for atoms at rest. Vzz is the tensor's principal value of largest size. A coupling is the size of eQVzz/h, for the isotope's tabulated quadrupole moment Q (Stone, IAEA, INDC(NDS)-0833, 2021). A site's number counts its element's sites in the structure's order."], "caution": "Some of these results are doubtful; see the notes after them.", "values": {"sites": {"Y": {"Vzz_1e21_V_per_m2": -5.85, "asymmetry": 0.73}, "Rh": {"Vzz_1e21_V_per_m2": -3.58, "asymmetry": 0.65}, "Ge1": {"Vzz_1e21_V_per_m2": -12.9, "asymmetry": 0.72, "Vzz_axis": "towards a neighbouring Rh", "isotope": "73Ge", "quadrupole_coupling_size_MHz": 61.3, "highest_NQR_line_MHz": 9.78}, "Ge2": {"Vzz_1e21_V_per_m2": 15.0, "asymmetry": 0.85, "Vzz_axis": "at 84° to its shortest bond (to Rh)", "isotope": "73Ge", "quadrupole_coupling_size_MHz": 71.1, "highest_NQR_line_MHz": 11.1}}}, "structure": {"cell": {"a": 5.956, "b": 5.615, "c": 5.766}, "sites": [["Y", "2a", 0, 0.1445, 0], ["Rh", "2a", 0, 0.6159, 0.2635], ["Ge", "2a", 0, 0.9109, 0.5569], ["Ge", "4b", 0.2324, 0.3174, 0.4593]], "relaxed_in": "r²SCAN", "starting_structure": "a calculated one from the Alexandria database"}, "ground_state": {"method": "r²SCAN", "program": "dft", "energy_above_hull_meV_per_atom": 99, "magnetic_order": "none"}, "notes_on_the_results": {"notes": ["By Löwdin's projections, Ge1's p orbital along the axis of Vzz holds 1.04 electrons, and the two across it 0.86 each on average; Ge2's p orbital along the axis of Vzz holds 0.76 electrons, and the two across it 0.98 each on average. These counts move charge from anions to cations, so they compare only between sites with like neighbours, and to about 0.03 electron. In our tests such counts followed large changes of a gradient, but not always those of about 10%.", "At Y and Rh, a coarser mesh of k-points may change the gradient by up to a quarter, or by 0.04 × 10²¹ V/m² where it is small.", "Where the asymmetry is near 1, Vzz's sign and axis say little.", "The remaining notes are on the crystal's structure and ground state.", "Another structure of this formula, one built by analogy with a form of CeRhGe₃, in space group I4mm, lies 34 meV per atom below the crystal."]}, "run_times": {"this_property": ["r²SCAN single point with electric field gradients, 2 runs (10 atoms): 35 s (1,008 k-points) and 73 s (2,000 k-points) on 16 vCPUs (Intel Xeon).", "r²SCAN single point (10 atoms, 432 k-points): 1.7 min on 4 vCPUs (Intel Xeon).", "Together these used 35 vCPU-minutes."]}}